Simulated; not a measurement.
{"formula": "NaPO3NH3", "space_group": "P6_3", "property": "refractive index and optical absorption", "method": {"name": "r²SCAN by independent particles, moved to HSE06's gap, without excitons, local fields, phonons or spin–orbit coupling", "program": "dft", "known_error": "In our tests on 54 crystals with direct gaps over 1.2 eV, it missed the refractive index measured below the gap by 3% on average, while Abbe numbers were about a quarter too high, and absorption near the edge was often only half the measured."}, "notes": ["The onsets share the error of HSE06's gap. In our tests on 19 crystals other than halides to which it gave over 6 eV, HSE06 missed the measured gap, mostly an edge of absorption, by 0.65 eV on average, and was usually too narrow.", "The remaining notes are on the crystal's structure and ground state.", "The gap in r²SCAN is typically 20 to 30% too narrow, by our tests."], "values": {"refractive_index_at_long_wavelengths": 1.56, "electronic_permittivity": 2.42, "refractive_index_at_589_nm": 1.57, "refractive_index_at_589_nm_by_polarisation": {"across c": 1.58, "along c": 1.53}, "birefringence_at_long_wavelengths": 0.047, "birefringence_at_589_nm": 0.048, "abbe_number": 79, "onset_of_direct_absorption_at_1_per_μm_eV": 8.16, "onset_above_band_gap_eV": 1.09, "onset_of_direct_absorption_at_10_per_μm_eV": 8.6, "direct_absorption_at_589_nm_per_μm": 0, "efficiency_of_an_ideal_solar_cell_0.5_μm_thick_by_direct_absorption_percent": 0.0}, "structure": {"cell": {"a": 5.743, "c": 5.995}, "sites": [["Na", "2a", 0, 0, 0], ["P", "2b", "1/3", "2/3", 0.1901], ["O", "6c", 0.1495, 0.3739, 0.2485], ["N", "2b", "1/3", "2/3", 0.8923], ["H", "6c", 0.1549, 0.6473, 0.8314]], "relaxed_in": "r²SCAN", "starting_structure": "a calculated one from the Materials Project"}, "ground_state": {"method": "r²SCAN", "program": "dft", "energy_above_hull_meV_per_atom": 0, "magnetic_order": "none"}, "notes_on_the_results": {"notes": ["Every transition is moved up by 1.17 eV, which makes the least direct gap 7.06 eV, as in HSE06. That is also its band gap.", "The transition across r²SCAN's least direct gap, at Γ, is weak: its Kane energy 2|p|²/m is 0.05 eV, as a mean over polarisations (0.00 across c and 0.16 along c). The first transition at that point whose mean Kane energy is 1 eV or more lies 1.21 eV higher.", "Direct absorption that is under 1 per μm, but can still matter in a thick piece, begins at the least direct gap of 7.06 eV.", "Some polarisation reaches 1 per μm at 8.08 eV, and at 8.25 eV all of them do, a spread of 0.17 eV. By axis, it is first reached at 8.08 eV across c and 8.25 eV along c.", "Up to 14 eV, the mean ε₂, smoothed, has peaks of 2.7 at 10.4 eV, 2.8 at 11.1 eV and 3.0 at 12.4 eV."]}, "run_times": {"this_property": ["HSE06 single point with band energies (18 atoms, 4×4×4 k-mesh, bands at 2 k-points): 28 s on 16 vCPUs (AMD EPYC).", "r²SCAN single point with independent-particle optics, 2 runs (18 atoms, 5×5×5 k-mesh): 11 s (1 k-point for the optics, 32 empty bands) and 2.4 min (46 empty bands) on 4 vCPUs (AMD EPYC).", "Together these used 18 vCPU-minutes."]}}